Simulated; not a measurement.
{"formula": "Sr4BiO(PO4)3", "space_group": "P2_1/m", "property": "relaxed structure and formation energy", "method": {"name": "r²SCAN", "program": "dft", "known_error": "On oxides and halides in our tests, it missed measured formation enthalpies by 0.07 eV per atom and volumes by 1% on average. Its competing phases and elements may have used any of our builds. Put on one zero, their energies agreed within 0.13 meV per atom in nine of ten, but about one magnetic run in fifty ended in another state."}, "notes": ["A learned potential took the relaxation's first steps, and DFT finished it. No distortion of lower symmetry was looked for, except any that an order of spins or orbitals brings, so the crystal may be unstable against one.", "The values with spin–orbit coupling rest on a further run, with no atom moved. All the others leave it out. In our tests on four compounds of Pb, formation energies lay 0.12 eV per atom below measured enthalpies on average without the coupling, and 0.03 below with it.", "The hull is built from a list of measured and predicted phases of these elements, in the same method. Most of those were relaxed by a learned potential and then loosely by DFT, which in a few left the potential's cell as it was.", "Without spin–orbit coupling, which lowers free atoms of Tl, Pb, Bi and Po, the cohesive energy is too high.", "A label such as Sr1 counts that element's sites, in the structure's order.", "Our list of phases has no other structure of this formula, so none was compared.", "The relaxed crystal is itself among the listed phases, one from the Materials Project.", "With spin–orbit coupling a gap in r²SCAN is usually too narrow, so it needn't be nearer the real one than the gap without."], "caution": "Some of these results are doubtful; see the notes after them.", "structure": {"cell": {"a": 9.63, "b": 7.27, "c": 9.804, "beta": 119.72}, "sites": [["Sr", "2e", 0.0106, 0.25, 0.2354], ["Sr", "2e", 0.2283, 0.25, 0.9818], ["Sr", "4f", 0.3374, 0.0016, 0.6739], ["Bi", "2e", 0.7638, 0.25, 0.7605], ["P", "2e", 0.3882, 0.25, 0.362], ["P", "2e", 0.63, 0.25, 0.0365], ["P", "2e", 0.965, 0.25, 0.5946], ["O", "2e", 0.1476, 0.25, 0.6726], ["O", "2e", 0.3312, 0.25, 0.4833], ["O", "2e", 0.5228, 0.25, 0.8561], ["O", "2e", 0.5274, 0.25, 0.1177], ["O", "2e", 0.5718, 0.25, 0.4419], ["O", "2e", 0.8846, 0.25, 0.4149], ["O", "2e", 0.9692, 0.25, 0.9688], ["O", "4f", 0.0949, 0.5806, 0.3518], ["O", "4f", 0.2631, 0.577, 0.9072], ["O", "4f", 0.3218, 0.0801, 0.2523]], "relaxed_in": "r²SCAN", "before_relaxation": {"source": "a calculated one from the Materials Project", "space_group": "P2_1/m", "cell": {"a": 9.767, "b": 7.348, "c": 9.898, "beta": 119.56}, "sites": [["Sr", "2e", 0.0065, 0.25, 0.2366], ["Sr", "2e", 0.2377, 0.25, 0.9892], ["Sr", "4f", 0.3417, 0.0012, 0.6728], ["Bi", "2e", 0.7754, 0.25, 0.7683], ["P", "2e", 0.3958, 0.25, 0.3681], ["P", "2e", 0.63, 0.25, 0.0335], ["P", "2e", 0.9681, 0.25, 0.5986], ["O", "2e", 0.1485, 0.25, 0.6693], ["O", "2e", 0.3303, 0.25, 0.4826], ["O", "2e", 0.5166, 0.25, 0.8546], ["O", "2e", 0.534, 0.25, 0.1213], ["O", "2e", 0.5791, 0.25, 0.4543], ["O", "2e", 0.8811, 0.25, 0.4188], ["O", "2e", 0.9817, 0.25, 0.9781], ["O", "4f", 0.0879, 0.5813, 0.3431], ["O", "4f", 0.2637, 0.5778, 0.9147], ["O", "4f", 0.3367, 0.0789, 0.2598]]}}, "values": {"formation_energy_eV_per_atom": -2.91, "energy_above_hull_meV_per_atom": 7, "cohesive_energy_eV_per_atom": 5.6, "band_gap_eV": 4.71, "gap_is_direct": false, "least_direct_gap_eV": 4.87, "density_g_per_cm3": 4.79, "volume_Å3_per_atom": 14.19, "magnetic_order": "none", "formation_energy_with_spin_orbit_eV_per_atom": -2.889, "band_gap_with_spin_orbit_eV": 3.99, "least_direct_gap_with_spin_orbit_eV": 3.99, "dimensions_of_bonding": 3, "is_polar": false, "nearest_neighbours_Å": {"P–O": 1.53, "Bi–O": 2.02, "Sr–O": 2.43}, "neighbours": {"Sr1": "7 O at 2.44 to 2.83 Å [distorted SrO₇ pentagonal bipyramid; 2 more O at 3.17 Å]", "Sr2": "7 O at 2.43 to 2.73 Å [distorted SrO₇ pentagonal bipyramid; 2 more O at 3.44 Å]", "Sr3": "9 O at 2.53 to 3.05 Å", "Bi": "7 O (1 at 2.02 and 6 at 2.46 to 2.90 Å) [distorted BiO₇ pentagonal bipyramid]", "P1, P2 and P3": "4 O at 1.53 to 1.56 Å", "O1, O2, O4, O6 and O9": "1 P at 1.53 to 1.55 Å and 3 Sr at 2.50 to 2.83 Å", "O3 and O5": "1 P at 1.54 Å, 2 Sr at 2.53 to 2.55 Å and 1 Bi at 2.73 to 2.90 Å", "O7": "1 Bi at 2.02 Å and 2 Sr at 2.43 and 2.44 Å", "O8": "1 P at 1.56 Å, 1 Bi at 2.46 Å and 2 Sr at 2.61 and 2.91 Å", "O10": "1 P at 1.55 Å, 1 Bi at 2.52 Å and 2 Sr at 2.65 and 3.05 Å"}, "shortest_distances_of_other_pairs_Å": {"Bi–P": 3.09, "Sr–P": 3.19, "Sr–Sr": 3.61, "Sr–Bi": 3.89}, "lowest_mixture_of_other_formulas": [{"formula": "Sr3(PO4)2", "space_group": "R-3m", "share_of_atoms": 0.807, "formation_energy_eV_per_atom": -3.162, "structure_is_from": "the Materials Project"}, {"formula": "SrBi6O4(PO4)4", "space_group": "P-1", "share_of_atoms": 0.13, "formation_energy_eV_per_atom": -2.103, "structure_is_from": "the Materials Project"}, {"formula": "Bi24O33(PO4)2", "space_group": "P222", "share_of_atoms": 0.063, "formation_energy_eV_per_atom": -1.444, "structure_is_by_analogy": true}], "energy_above_that_mixture_meV_per_atom": 7}, "notes_on_the_results": {"notes": ["Through their 7 O, Sr1 and Sr2 each share edges with 4 Sr and 1 P, and corners with 3 Sr, 3 Bi and 4 P. Through its 9 O, Sr3 shares faces with 2 Sr, edges with 4 Sr, 2 Bi and 3 P, and corners with 3 P. Through its 7 O, Bi shares edges with 4 Sr and 1 P, and corners with 6 Sr and 4 P. Through its 4 O, P1 shares edges with 3 Sr, and corners with 3 Sr and 3 Bi. Through its 4 O, P2 shares edges with 3 Sr, and corners with 5 Sr and 1 Bi. Through its 4 O, P3 shares edges with 2 Sr and 1 Bi, and corners with 6 Sr.", "The formation energy is relative to fcc Sr (ferromagnetic in r²SCAN, unlike the real metal; the moments lower that metal by about 8 meV per Sr atom), rhombohedral Bi, black P (measured enthalpies usually start from red P or else from white P, which lies higher) and O₂ molecules.", "No moments survive from a start with parallel spins.", "The band gap is indirect, from a point near k = (0.03, 0.42, −0.48) to the zone-boundary point k = (0.5, 0, −0.5). The least direct gap lies at a point near k = (0.03, 0.42, −0.48). Here k is in the reciprocal axes of the conventional cell.", "Its band edges weren't searched for again with spin–orbit coupling, so its gap with that may be too wide.", "Without spin–orbit coupling, a wide gap in r²SCAN of an oxide of Bi is typically within about 10% of the measured edge of absorption."]}, "run_times": {"relaxation_and_ground_state": ["The learned potential PET-MAD, first guess at the structure, which DFT may not use (42 atoms): 28 s on 4 vCPUs (AMD EPYC).", "r²SCAN single point, 2 runs (42 atoms): 14 s (16 k-points, spin-polarised) and 31 s (72 k-points) on 16 vCPUs (AMD EPYC).", "r²SCAN single point (42 atoms, 12 k-points): 21 s on 4 vCPUs (AMD EPYC).", "r²SCAN relaxation (42 atoms, 16 k-points, 7 steps): 18 s on 16 vCPUs (AMD EPYC).", "r²SCAN single point with band energies, 3 runs (42 atoms, 16 k-points): from 22 s (bands at 38 k-points) to 33 s (bands at 70 k-points) on 16 vCPUs (AMD EPYC), summing to 80 s.", "r²SCAN+SOC single point with band energies (42 atoms, 12 k-points, bands at 14 k-points): 39 s on 16 vCPUs (AMD EPYC).", "Together these used 52 vCPU-minutes."]}}